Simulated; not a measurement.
{"formula": "Sc2AlSnC", "space_group": "P4/mmm", "property": "orbital make-up of the electronic states", "method": {"name": "r²SCAN, with Löwdin's projections of the states", "program": "our DFT code", "known_error": "In our tests on 61 crystals, our DFT code and VASP agreed within 0.05 eV on a centre and 1 point on a share nine times in ten, but another choice of orbitals often changes a share by 10 to 60% of itself, and typically moves a centre by 0.1 eV, or by 0.3 for an early metal's d and 0.7 for a metal's p."}, "notes": ["Our DFT code projects the states on free atoms' orbitals, made orthogonal by Löwdin's method, and our own script averages over energy, so counts and shares are approximate.", "A shell's centre is the mean energy of the middle 80% of its filled states, over all its element's atoms, and its marks are the means around their 10% and 90% points. Its count includes its share of the bonds, so a formally empty shell has one too.", "Energies are from the Fermi level, and states are counted down to −17 eV. A shell may have gaps between its marks, so its centre is a mean and needn't be a level. Weight in a distant band can pull a mark far out, and the centre too.", "Densities of states are of both spins, and are converged to about 5%, except beside narrow peaks and in dips. Those at the Fermi level are averaged over about 0.1 eV, so beside a steep edge they take in its tail.", "The rest of the states lies in shells that aren't named, such as most elements' outer s, or in no orbital, as between the atoms. Most metals' empty p shells aren't projected on, so their neighbours' counts and shares take in part of that weight.", "The d shell of Sc is wide enough to take in part of the neighbours' states, so its weight in the filled states and at the Fermi level can be too high.", "These states are calculated without spin–orbit coupling, which would split Sn 5p."], "values": {"filled_shells": {"Sc 3d": {"electrons_per_atom": 1.9, "centre_eV": -2.77, "lower_mark_eV": -7.5, "upper_mark_eV": -0.3}, "Al 3p": {"electrons_per_atom": 1.9, "centre_eV": null, "lower_mark_eV": null, "upper_mark_eV": -2.0}, "Sn 5s": {"electrons_per_atom": 1.4, "centre_eV": -8.23, "lower_mark_eV": -9.1, "upper_mark_eV": -4.5}, "Sn 5p": {"electrons_per_atom": 3.2, "centre_eV": -2.98, "lower_mark_eV": -5.5, "upper_mark_eV": -1.4}, "C 2p": {"electrons_per_atom": 3.6, "centre_eV": -3.84, "lower_mark_eV": -6.6, "upper_mark_eV": -2.0}}, "states_at_the_fermi_level_per_eV_per_atom": 0.49, "mean_states_per_eV_per_atom_in_ranges_from_the_fermi_level": {"−1.5 to 0 eV": 0.21, "−0.3 to 0 eV": 0.42, "0 to 0.3 eV": 0.45, "0 to 1.5 eV": 0.72}, "shares_at_the_fermi_level_percent": {"Sc 3d": 64, "Al 3p": 12, "Sn 5p": 6, "C 2p": 6, "Sn 5s": 2, "the rest": 10}, "states_at_the_fermi_level_per_eV_per_atom_of_its_element": {"Sc 3d": 0.78, "Al 3p": 0.28, "Sn 5s": 0.052, "Sn 5p": 0.15, "C 2p": 0.14}}, "structure": {"cell": {"a": 4.6, "c": 4.032}, "sites": [["Sc", "2e", 0, 0.5, 0.5], ["Al", "1a", 0, 0, 0], ["Sn", "1c", 0.5, 0.5, 0], ["C", "1b", 0, 0, 0.5]], "relaxed_in": "r²SCAN", "starting_structure": "a calculated one from the Alexandria database"}, "ground_state": {"method": "r²SCAN", "program": "our DFT code", "energy_above_hull_meV_per_atom": 82, "magnetic_order": "none"}, "notes_on_the_results": {"notes": ["Part of Al 3p lies far down, among the s bands, which pull its lower mark down to −11.6 eV, and can pull its centre too, which comes out at −5.57 eV, so neither is given as a value.", "Within 1.5 eV of the Fermi level the density of states, per eV and atom and averaged over about 0.1 eV, is highest (0.95) at +0.80 eV. Within 1.5 eV of the Fermi level it is lowest (0.077) at −0.85 eV."]}, "run_times": {"this_property": ["Our DFT code, r²SCAN single point with density of states (5 atoms, 576 k-points, 3,136-point k-mesh for the density of states): 16 s on 4 vCPUs (AMD EPYC)."]}}